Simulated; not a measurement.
{"material": "amorphous Ti₀.₇Nb₀.₃O₂.₁₅ on GaN", "family": "amorphous insulators on GaN and silicon carbide", "design": {"channel": "GaN", "host": "Ti", "guest": "Nb", "share": 0.3, "nitrogen": 0}, "what": "one periodic stack of amorphous Ti₀.₇Nb₀.₃O₂.₁₅ and GaN(0001), with two interfaces", "formula": "Ga120Nb10Ti24H18N120O82", "method": "Quenched from the melt with the learned potential PET-MAD, and partly relaxed in r²SCAN with the channel's inner planes held. The barriers use this stack's line-up, HSE06 edges for the channel, and dielectric-dependent PBE0 edges for the vibrating glass. The channel is two mirrored halves, whose backs are capped with hydrogen and face each other across a gap.", "check_against_measurements": {"summary": "Barriers for holes were compared with 18 photoemission values from three groups, mostly of simple oxides on GaN. A change of insulator within one group's values was 0.63 eV off, against 1.03 eV for predicting no change, but among the metal oxides alone it was hardly better than predicting no change. Barriers for electrons failed the same check (1.6 eV off, no better than no change), and oxynitrides, the interface's own dipole and the other properties are unchecked.", "properties": {"barrier for holes": {"bar": "missed, with an error in a change of 0.63 eV, where 0.5 was allowed and predicting no change gives 1.03", "least_change_taken_as_resolved": "0.65 eV"}}, "failed": {"barrier for electrons": "an error in a change of 1.63 eV, against a bar of 0.50 and 1.60 for predicting no change"}}, "known_limit": "Against 12 measured cases on GaN and SiC, ten of this method's conduction edges were within about 0.8 eV, as often high as low. MgO's was about 3 eV too low, and that of an oxide of Al and Ti 1.5 eV too high. So a change in the barrier for electrons between insulators was no better than predicting none.", "caveats": ["By our own rule, a cell is partly crystallised if its cations' strongest Bragg peak is over half a perfect crystal's. Glassy ones have 0.15 to 0.4 of it, and some lie between.", "The hybrid's gaps of these glasses can miss those of real films by about 2 eV either way. Silica's is 9.9 eV against a measured 8.9 (Afanas'ev and Stesmans, 2000), and MgO's barriers on GaN are 2.3 eV for holes and 0.1 for electrons, against a measured 1.2 and 2.8 (Supardan and colleagues, 2019)."], "against_photoemission": "This very pair wasn't compared. In the check's TiO₂ on GaN, the insulator's conduction edge over the channel's valence edge is 0.53 eV above one group's measured value, and the barrier for holes is 0.34 eV above one group's measured value. This design may miss by another amount.", "quench_ps": 13.8, "partly_crystallised": false, "strongest_bragg_peak_of_the_cations": 0.244, "barriers_ev": {"electrons": 0.848, "holes": 1.043}, "r2scan_gap_at_one_k_point_ev": 2.419, "largest_force_left_ev_angstrom": 0.112, "structure_from_learned_potential": {"lattice_angstrom": [[9.567, 5.524, 0.0], [-9.567, 5.524, 0.0], [0.0, 0.0, 46.624]], "sites_fractional": [["Ga", 0.0032, 0.5, 0.6023], ["Ga", 0.1631, 0.8317, 0.5993], ["Ga", 0.9975, 0.9986, 0.6011], ["Ga", 0.1587, 0.3265, 0.6033], ["Ga", 0.3345, 0.6699, 0.6027], ["Ga", 0.3317, 0.1685, 0.5996], ["Ga", 0.4998, 0.5008, 0.6031], ["Ga", 0.6698, 0.8381, 0.6036], ["Ga", 0.5012, 0.0007, 0.6024], ["Ga", 0.6617, 0.331, 0.6003], ["Ga", 0.8332, 0.6678, 0.6014], ["Ga", 0.8293, 0.1705, 0.5993], ["N", 0.1676, 0.6659, 0.5874], ["N", 0.3335, 0.0002, 0.5888], ["N", 0.1636, 0.1657, 0.5873], ["N", 0.3291, 0.4979, 0.5906], ["N", 0.502, 0.8342, 0.5886], ["N", 0.4978, 0.336, 0.5868], ["N", 0.6648, 0.6689, 0.5891], ["N", 0.833, 0.0034, 0.5882], ["N", 0.6603, 0.165, 0.5863], ["N", 0.8337, 0.4984, 0.5892], ["N", 0.9983, 0.834, 0.5865], ["N", 0.0003, 0.335, 0.5871], ["Ga", 0.1669, 0.6659, 0.5459], ["Ga", 0.3341, 0.0002, 0.5462], ["Ga", 0.1658, 0.1668, 0.5459], ["Ga", 0.3325, 0.4994, 0.5474], ["Ga", 0.5007, 0.8335, 0.5466], ["Ga", 0.4999, 0.3342, 0.5456], ["Ga", 0.6661, 0.6671, 0.5468], ["Ga", 0.8331, 1.0, 0.5462], ["Ga", 0.6654, 0.1661, 0.5453], ["Ga", 0.834, 0.4998, 0.5466], ["Ga", 0.9996, 0.8336, 0.5455], ["Ga", 0.0007, 0.334, 0.5459], ["N", 0.0, 0.5, 0.5324], ["N", 0.1667, 0.8333, 0.5324], ["N", 0.0, 0.0, 0.5324], ["N", 0.1667, 0.3333, 0.5324], ["N", 0.3333, 0.6667, 0.5324], ["N", 0.3333, 0.1667, 0.5324], ["N", 0.5, 0.5, 0.5324], ["N", 0.6667, 0.8333, 0.5324], ["N", 0.5, 0.0, 0.5324], ["N", 0.6667, 0.3333, 0.5324], ["N", 0.8333, 0.6667, 0.5324], ["N", 0.8333, 0.1667, 0.5324], ["Ga", 0.0, 0.5, 0.4904], ["Ga", 0.1667, 0.8333, 0.4904], ["Ga", 0.0, 0.0, 0.4904], ["Ga", 0.1667, 0.3333, 0.4904], ["Ga", 0.3333, 0.6667, 0.4904], ["Ga", 0.3333, 0.1667, 0.4904], ["Ga", 0.5, 0.5, 0.4904], ["Ga", 0.6667, 0.8333, 0.4904], ["Ga", 0.5, 0.0, 0.4904], ["Ga", 0.6667, 0.3333, 0.4904], ["Ga", 0.8333, 0.6667, 0.4904], ["Ga", 0.8333, 0.1667, 0.4904], ["N", 0.1667, 0.6667, 0.4766], ["N", 0.3333, 1.0, 0.4766], ["N", 0.1667, 0.1667, 0.4766], ["N", 0.3333, 0.5, 0.4766], ["N", 0.5, 0.8333, 0.4766], ["N", 0.5, 0.3333, 0.4766], ["N", 0.6667, 0.6667, 0.4766], ["N", 0.8333, 1.0, 0.4766], ["N", 0.6667, 0.1667, 0.4766], ["N", 0.8333, 0.5, 0.4766], ["N", 0.0, 0.8333, 0.4766], ["N", 1.0, 0.3333, 0.4766], ["Ga", 0.1667, 0.6667, 0.4347], ["Ga", 0.3333, 1.0, 0.4347], ["Ga", 0.1667, 0.1667, 0.4347], ["Ga", 0.3333, 0.5, 0.4347], ["Ga", 0.5, 0.8333, 0.4347], ["Ga", 0.5, 0.3333, 0.4347], ["Ga", 0.6667, 0.6667, 0.4347], ["Ga", 0.8333, 1.0, 0.4347], ["Ga", 0.6667, 0.1667, 0.4347], ["Ga", 0.8333, 0.5, 0.4347], ["Ga", 0.0, 0.8333, 0.4347], ["Ga", 1.0, 0.3333, 0.4347], ["N", 0.0, 0.5, 0.4209], ["N", 0.1667, 0.8333, 0.4209], ["N", 0.0, 0.0, 0.4209], ["N", 0.1667, 0.3333, 0.4209], ["N", 0.3333, 0.6667, 0.4209], ["N", 0.3333, 0.1667, 0.4209], ["N", 0.5, 0.5, 0.4209], ["N", 0.6667, 0.8333, 0.4209], ["N", 0.5, 0.0, 0.4209], ["N", 0.6667, 0.3333, 0.4209], ["N", 0.8333, 0.6667, 0.4209], ["N", 0.8333, 0.1667, 0.4209], ["Ga", 0.0, 0.5, 0.379], ["Ga", 0.1667, 0.8333, 0.379], ["Ga", 0.0, 0.0, 0.379], ["Ga", 0.1667, 0.3333, 0.379], ["Ga", 0.3333, 0.6667, 0.379], ["Ga", 0.3333, 0.1667, 0.379], ["Ga", 0.5, 0.5, 0.379], ["Ga", 0.6667, 0.8333, 0.379], ["Ga", 0.5, 0.0, 0.379], ["Ga", 0.6667, 0.3333, 0.379], ["Ga", 0.8333, 0.6667, 0.379], ["Ga", 0.8333, 0.1667, 0.379], ["N", 0.1667, 0.6667, 0.3652], ["N", 0.3333, 1.0, 0.3652], ["N", 0.1667, 0.1667, 0.3652], ["N", 0.3333, 0.5, 0.3652], ["N", 0.5, 0.8333, 0.3652], ["N", 0.5, 0.3333, 0.3652], ["N", 0.6667, 0.6667, 0.3652], ["N", 0.8333, 1.0, 0.3652], ["N", 0.6667, 0.1667, 0.3652], ["N", 0.8333, 0.5, 0.3652], ["N", 0.0, 0.8333, 0.3652], ["N", 1.0, 0.3333, 0.3652], ["H", 0.3333, 1.0, 0.3434], ["H", 0.1667, 0.1667, 0.3434], ["H", 0.3333, 0.5, 0.3434], ["H", 0.5, 0.8333, 0.3434], ["H", 0.6667, 0.6667, 0.3434], ["H", 0.6667, 0.1667, 0.3434], ["H", 0.8333, 0.5, 0.3434], ["H", 0.0, 0.8333, 0.3434], ["H", 1.0, 0.3333, 0.3434], ["Ga", 0.0027, 0.5031, 0.9999], ["Ga", 0.1648, 0.8361, 0.0004], ["Ga", 0.9942, 0.9974, 0.9997], ["Ga", 0.1682, 0.335, 0.9996], ["Ga", 0.3344, 0.6693, 0.0019], ["Ga", 0.337, 0.1678, 0.0012], ["Ga", 0.5003, 0.4963, 0.998], ["Ga", 0.6632, 0.8341, 0.9994], ["Ga", 0.4975, 0.9991, 0.0013], ["Ga", 0.6673, 0.3331, 0.0011], ["Ga", 0.8332, 0.6652, 0.001], ["Ga", 0.8327, 0.1654, 0.9999], ["N", 0.1671, 0.6706, 0.0141], ["N", 0.3316, 0.9994, 0.0148], ["N", 0.1651, 0.1658, 0.0121], ["N", 0.3356, 0.5005, 0.0134], ["N", 0.4998, 0.8342, 0.0149], ["N", 0.5012, 0.3342, 0.015], ["N", 0.665, 0.6667, 0.0123], ["N", 0.8302, 0.9986, 0.0142], ["N", 0.6664, 0.1649, 0.0136], ["N", 0.8357, 0.4995, 0.014], ["N", 0.9983, 0.8343, 0.0144], ["N", 1.0, 0.3336, 0.013], ["Ga", 0.1667, 0.6675, 0.0558], ["Ga", 0.333, 0.9997, 0.0561], ["Ga", 0.1662, 0.1663, 0.0551], ["Ga", 0.3343, 0.4998, 0.0554], ["Ga", 0.5005, 0.8336, 0.0562], ["Ga", 0.5003, 0.3339, 0.056], ["Ga", 0.666, 0.6665, 0.0549], ["Ga", 0.8328, 0.9995, 0.0557], ["Ga", 0.6668, 0.1663, 0.0556], ["Ga", 0.834, 0.4999, 0.0558], ["Ga", 0.0, 0.8338, 0.0558], ["Ga", 1.0, 0.3333, 0.0553], ["N", 0.0, 0.5, 0.0694], ["N", 0.1667, 0.8333, 0.0694], ["N", 0.0, 0.0, 0.0694], ["N", 0.1667, 0.3333, 0.0694], ["N", 0.3333, 0.6667, 0.0694], ["N", 0.3333, 0.1667, 0.0694], ["N", 0.5, 0.5, 0.0694], ["N", 0.6667, 0.8333, 0.0694], ["N", 0.5, 0.0, 0.0694], ["N", 0.6667, 0.3333, 0.0694], ["N", 0.8333, 0.6667, 0.0694], ["N", 0.8333, 0.1667, 0.0694], ["Ga", 0.0, 0.5, 0.1114], ["Ga", 0.1667, 0.8333, 0.1114], ["Ga", 0.0, 0.0, 0.1114], ["Ga", 0.1667, 0.3333, 0.1114], ["Ga", 0.3333, 0.6667, 0.1114], ["Ga", 0.3333, 0.1667, 0.1114], ["Ga", 0.5, 0.5, 0.1114], ["Ga", 0.6667, 0.8333, 0.1114], ["Ga", 0.5, 0.0, 0.1114], ["Ga", 0.6667, 0.3333, 0.1114], ["Ga", 0.8333, 0.6667, 0.1114], ["Ga", 0.8333, 0.1667, 0.1114], ["N", 0.1667, 0.6667, 0.1251], ["N", 0.3333, 1.0, 0.1251], ["N", 0.1667, 0.1667, 0.1251], ["N", 0.3333, 0.5, 0.1251], ["N", 0.5, 0.8333, 0.1251], ["N", 0.5, 0.3333, 0.1251], ["N", 0.6667, 0.6667, 0.1251], ["N", 0.8333, 1.0, 0.1251], ["N", 0.6667, 0.1667, 0.1251], ["N", 0.8333, 0.5, 0.1251], ["N", 0.0, 0.8333, 0.1251], ["N", 1.0, 0.3333, 0.1251], ["Ga", 0.1667, 0.6667, 0.1671], ["Ga", 0.3333, 1.0, 0.1671], ["Ga", 0.1667, 0.1667, 0.1671], ["Ga", 0.3333, 0.5, 0.1671], ["Ga", 0.5, 0.8333, 0.1671], ["Ga", 0.5, 0.3333, 0.1671], ["Ga", 0.6667, 0.6667, 0.1671], ["Ga", 0.8333, 1.0, 0.1671], ["Ga", 0.6667, 0.1667, 0.1671], ["Ga", 0.8333, 0.5, 0.1671], ["Ga", 0.0, 0.8333, 0.1671], ["Ga", 1.0, 0.3333, 0.1671], ["N", 0.0, 0.5, 0.1808], ["N", 0.1667, 0.8333, 0.1808], ["N", 0.0, 0.0, 0.1808], ["N", 0.1667, 0.3333, 0.1808], ["N", 0.3333, 0.6667, 0.1808], ["N", 0.3333, 0.1667, 0.1808], ["N", 0.5, 0.5, 0.1808], ["N", 0.6667, 0.8333, 0.1808], ["N", 0.5, 0.0, 0.1808], ["N", 0.6667, 0.3333, 0.1808], ["N", 0.8333, 0.6667, 0.1808], ["N", 0.8333, 0.1667, 0.1808], ["Ga", 0.0, 0.5, 0.2228], ["Ga", 0.1667, 0.8333, 0.2228], ["Ga", 0.0, 0.0, 0.2228], ["Ga", 0.1667, 0.3333, 0.2228], ["Ga", 0.3333, 0.6667, 0.2228], ["Ga", 0.3333, 0.1667, 0.2228], ["Ga", 0.5, 0.5, 0.2228], ["Ga", 0.6667, 0.8333, 0.2228], ["Ga", 0.5, 0.0, 0.2228], ["Ga", 0.6667, 0.3333, 0.2228], ["Ga", 0.8333, 0.6667, 0.2228], ["Ga", 0.8333, 0.1667, 0.2228], ["N", 0.1667, 0.6667, 0.2365], ["N", 0.3333, 1.0, 0.2365], ["N", 0.1667, 0.1667, 0.2365], ["N", 0.3333, 0.5, 0.2365], ["N", 0.5, 0.8333, 0.2365], ["N", 0.5, 0.3333, 0.2365], ["N", 0.6667, 0.6667, 0.2365], ["N", 0.8333, 1.0, 0.2365], ["N", 0.6667, 0.1667, 0.2365], ["N", 0.8333, 0.5, 0.2365], ["N", 0.0, 0.8333, 0.2365], ["N", 1.0, 0.3333, 0.2365], ["H", 0.3333, 1.0, 0.2584], ["H", 0.1667, 0.1667, 0.2584], ["H", 0.3333, 0.5, 0.2584], ["H", 0.5, 0.8333, 0.2584], ["H", 0.6667, 0.6667, 0.2584], ["H", 0.6667, 0.1667, 0.2584], ["H", 0.8333, 0.5, 0.2584], ["H", 0.0, 0.8333, 0.2584], ["H", 1.0, 0.3333, 0.2584], ["O", 0.3446, 0.6305, 0.9112], ["O", 0.8244, 0.3455, 0.6811], ["O", 0.7663, 0.9587, 0.7893], ["Ti", 0.8007, 0.3599, 0.7605], ["Nb", 0.4305, 0.6379, 0.875], ["Ti", 0.6473, 0.5757, 0.8241], ["O", 0.4759, 0.5014, 0.8539], ["O", 0.3274, 0.3041, 0.7561], ["Ti", 0.2357, 0.2062, 0.7242], ["O", 0.3122, 0.0942, 0.7257], ["O", 0.9512, 0.8581, 0.7612], ["O", 0.4346, 0.2558, 0.8589], ["Nb", 0.9664, 0.7167, 0.7804], ["Nb", 0.4965, 0.1267, 0.7242], ["O", 0.204, 0.8847, 0.86], ["O", 0.4584, 0.8583, 0.8018], ["O", 0.5043, 0.483, 0.6426], ["Ti", 0.9455, 0.1913, 0.7174], ["O", 0.0372, 0.1553, 0.7505], ["O", 0.6694, 0.3312, 0.9621], ["O", 0.864, 0.668, 0.9621], ["O", 0.1865, 0.1113, 0.854], ["O", 0.5255, 0.0094, 0.6424], ["O", 0.138, 0.7995, 0.6382], ["Ti", 0.6112, 0.0095, 0.8724], ["O", 0.0185, 0.678, 0.6841], ["O", 0.4581, 0.164, 0.9142], ["Nb", 0.973, 0.8062, 0.9369], ["Nb", 0.6695, 0.2053, 0.6661], ["Nb", 0.753, 0.9104, 0.6816], ["O", 0.3454, 0.7095, 0.642], ["O", 0.6919, 0.8741, 0.6429], ["O", 0.8607, 0.2645, 0.74], ["O", 0.4605, 0.9685, 0.962], ["O", 0.0538, 0.5282, 0.9613], ["O", 0.9902, 0.7186, 0.9055], ["Ti", 0.5945, 0.2757, 0.8798], ["Ti", 0.3555, 0.9222, 0.7852], ["Ti", 0.1473, 0.1137, 0.6644], ["O", 0.7822, 0.6315, 0.7962], ["O", 0.0532, 0.5032, 0.6421], ["O", 0.9478, 0.9654, 0.9608], ["Ti", 0.7767, 0.8063, 0.8768], ["O", 0.5991, 0.6868, 0.892], ["Nb", 0.0156, 0.7505, 0.8605], ["O", 0.3233, 0.2926, 0.6897], ["O", 0.6639, 0.0685, 0.832], ["O", 0.8025, 0.9816, 0.7267], ["O", 0.9434, 0.0989, 0.9059], ["O", 0.8385, 0.1424, 0.9605], ["O", 0.0571, 0.3552, 0.6967], ["O", 0.159, 0.0064, 0.9171], ["O", 0.8524, 0.687, 0.6397], ["Ti", 0.98, 0.8023, 0.6647], ["O", 0.0143, 0.7527, 0.8203], ["O", 0.1552, 0.8687, 0.9609], ["O", 0.6067, 0.2985, 0.6386], ["Ti", 0.472, 0.833, 0.9385], ["O", 0.6002, 0.7069, 0.8172], ["O", 0.3542, 0.0809, 0.8056], ["O", 0.3052, 0.8053, 0.6874], ["O", 0.8495, 0.819, 0.6884], ["O", 0.8286, 0.834, 0.9179], ["O", 0.5055, 0.4629, 0.9597], ["O", 0.0664, 0.4235, 0.9075], ["Ti", 0.8863, 0.9832, 0.7597], ["O", 0.4708, 0.0544, 0.8655], ["Ti", 0.3084, 0.3289, 0.8553], ["Ti", 0.4585, 0.8509, 0.6681], ["O", 0.3726, 0.1672, 0.9625], ["O", 0.6343, 0.4097, 0.9058], ["O", 0.1842, 0.366, 0.9598], ["O", 0.5661, 0.8078, 0.6924], ["Ti", 0.1559, 0.6852, 0.6633], ["Ti", 0.777, 0.2618, 0.8346], ["O", 0.5449, 0.2605, 0.689], ["O", 0.3557, 0.8763, 0.9163], ["O", 0.0361, 0.5881, 0.8622], ["O", 0.3417, 0.6775, 0.962], ["Ti", 0.5417, 0.3399, 0.9412], ["O", 0.2626, 0.2977, 0.8159], ["O", 0.8151, 0.227, 0.6358], ["O", 0.6358, 0.9497, 0.9121], ["O", 0.7867, 0.6685, 0.8549], ["O", 0.2454, 0.4842, 0.8583], ["O", 0.7966, 0.3084, 0.7965], ["O", 0.9184, 0.5521, 0.7594], ["O", 0.0012, 0.9847, 0.6406], ["Ti", 0.0708, 0.4486, 0.8687], ["O", 0.8426, 0.116, 0.6806], ["O", 0.4537, 0.9882, 0.7521], ["O", 0.6388, 0.8538, 0.9602], ["O", 0.9758, 0.9048, 0.8719], ["O", 0.4665, 0.8042, 0.8595], ["Nb", 0.1803, 0.5058, 0.9396], ["O", 0.2235, 0.2799, 0.8916], ["Ti", 0.4606, 0.3267, 0.6611], ["Ti", 0.3262, 0.064, 0.8468], ["Nb", 0.3264, 0.011, 0.935], ["O", 0.3176, 0.1882, 0.6392], ["O", 0.5373, 0.4108, 0.8027], ["Ti", 0.0994, 0.0925, 0.8907], ["O", 0.6151, 0.2792, 0.7469], ["O", 0.7291, 0.9183, 0.8569], ["O", 0.1012, 0.2748, 0.6416], ["O", 0.7177, 0.1946, 0.8812], ["O", 0.5726, 0.0541, 0.6961], ["O", 0.9521, 0.3081, 0.8463], ["O", 0.7031, 0.3673, 0.8473], ["Nb", 0.8151, 0.0027, 0.9356], ["Ti", 0.9838, 0.3266, 0.6612], ["O", 0.0723, 0.1284, 0.7001], ["Ti", 0.3733, 0.2744, 0.7923], ["Ti", 0.6299, 0.8868, 0.8164], ["O", 0.1556, 0.973, 0.6776], ["O", 0.1761, 0.8021, 0.7769]]}, "structure_after_r2scan": {"lattice_angstrom": [[9.567, 5.524, 0.0], [-9.567, 5.524, 0.0], [0.0, 0.0, 46.624]], "sites_fractional": [["Ga", 0.0047, 0.4995, 0.6023], ["Ga", 0.1643, 0.8308, 0.5995], ["Ga", 0.999, 0.9984, 0.6015], ["Ga", 0.1598, 0.3259, 0.6032], ["Ga", 0.3358, 0.6692, 0.6026], ["Ga", 0.3331, 0.1681, 0.5998], ["Ga", 0.5008, 0.5003, 0.6031], ["Ga", 0.6713, 0.8378, 0.6036], ["Ga", 0.5025, 0.0002, 0.6025], ["Ga", 0.6629, 0.3309, 0.6005], ["Ga", 0.8346, 0.6671, 0.6015], ["Ga", 0.8303, 0.17, 0.5995], ["N", 0.1687, 0.6655, 0.5875], ["N", 0.3345, 0.9996, 0.5889], ["N", 0.1649, 0.1649, 0.5875], ["N", 0.3302, 0.4975, 0.5905], ["N", 0.5034, 0.8341, 0.5886], ["N", 0.4989, 0.3356, 0.5869], ["N", 0.6663, 0.6686, 0.5892], ["N", 0.8346, 0.0032, 0.5884], ["N", 0.6614, 0.165, 0.5865], ["N", 0.835, 0.4979, 0.5892], ["N", 0.9997, 0.8337, 0.5867], ["N", 0.0011, 0.3343, 0.5872], ["Ga", 0.167, 0.6658, 0.546], ["Ga", 0.3342, 0.0001, 0.5463], ["Ga", 0.1659, 0.1667, 0.546], ["Ga", 0.3326, 0.4993, 0.5473], ["Ga", 0.5008, 0.8336, 0.5467], ["Ga", 0.5, 0.3342, 0.5457], ["Ga", 0.6663, 0.6672, 0.5468], ["Ga", 0.8333, 0.0, 0.5463], ["Ga", 0.6655, 0.1662, 0.5455], ["Ga", 0.8341, 0.4998, 0.5466], ["Ga", 0.9998, 0.8336, 0.5456], ["Ga", 0.0008, 0.334, 0.5459], ["N", 0.0, 0.5, 0.5324], ["N", 0.1667, 0.8333, 0.5324], ["N", 0.0, 0.0, 0.5324], ["N", 0.1667, 0.3333, 0.5324], ["N", 0.3333, 0.6667, 0.5324], ["N", 0.3333, 0.1667, 0.5324], ["N", 0.5, 0.5, 0.5324], ["N", 0.6667, 0.8333, 0.5324], ["N", 0.5, 0.0, 0.5324], ["N", 0.6667, 0.3333, 0.5324], ["N", 0.8333, 0.6667, 0.5324], ["N", 0.8333, 0.1667, 0.5324], ["Ga", 0.0, 0.5, 0.4904], ["Ga", 0.1667, 0.8333, 0.4904], ["Ga", 0.0, 0.0, 0.4904], ["Ga", 0.1667, 0.3333, 0.4904], ["Ga", 0.3333, 0.6667, 0.4904], ["Ga", 0.3333, 0.1667, 0.4904], ["Ga", 0.5, 0.5, 0.4904], ["Ga", 0.6667, 0.8333, 0.4904], ["Ga", 0.5, 0.0, 0.4904], ["Ga", 0.6667, 0.3333, 0.4904], ["Ga", 0.8333, 0.6667, 0.4904], ["Ga", 0.8333, 0.1667, 0.4904], ["N", 0.1667, 0.6667, 0.4766], ["N", 0.3333, 1.0, 0.4766], ["N", 0.1667, 0.1667, 0.4766], ["N", 0.3333, 0.5, 0.4766], ["N", 0.5, 0.8333, 0.4766], ["N", 0.5, 0.3333, 0.4766], ["N", 0.6667, 0.6667, 0.4766], ["N", 0.8333, 1.0, 0.4766], ["N", 0.6667, 0.1667, 0.4766], ["N", 0.8333, 0.5, 0.4766], ["N", 0.0, 0.8333, 0.4766], ["N", 1.0, 0.3333, 0.4766], ["Ga", 0.1667, 0.6667, 0.4347], ["Ga", 0.3333, 1.0, 0.4347], ["Ga", 0.1667, 0.1667, 0.4347], ["Ga", 0.3333, 0.5, 0.4347], ["Ga", 0.5, 0.8333, 0.4347], ["Ga", 0.5, 0.3333, 0.4347], ["Ga", 0.6667, 0.6667, 0.4347], ["Ga", 0.8333, 1.0, 0.4347], ["Ga", 0.6667, 0.1667, 0.4347], ["Ga", 0.8333, 0.5, 0.4347], ["Ga", 0.0, 0.8333, 0.4347], ["Ga", 1.0, 0.3333, 0.4347], ["N", 0.0, 0.5, 0.4209], ["N", 0.1667, 0.8333, 0.4209], ["N", 0.0, 0.0, 0.4209], ["N", 0.1667, 0.3333, 0.4209], ["N", 0.3333, 0.6667, 0.4209], ["N", 0.3333, 0.1667, 0.4209], ["N", 0.5, 0.5, 0.4209], ["N", 0.6667, 0.8333, 0.4209], ["N", 0.5, 0.0, 0.4209], ["N", 0.6667, 0.3333, 0.4209], ["N", 0.8333, 0.6667, 0.4209], ["N", 0.8333, 0.1667, 0.4209], ["Ga", 0.0, 0.5, 0.379], ["Ga", 0.1667, 0.8333, 0.379], ["Ga", 0.0, 0.0, 0.379], ["Ga", 0.1667, 0.3333, 0.379], ["Ga", 0.3333, 0.6667, 0.379], ["Ga", 0.3333, 0.1667, 0.379], ["Ga", 0.5, 0.5, 0.379], ["Ga", 0.6667, 0.8333, 0.379], ["Ga", 0.5, 0.0, 0.379], ["Ga", 0.6667, 0.3333, 0.379], ["Ga", 0.8333, 0.6667, 0.379], ["Ga", 0.8333, 0.1667, 0.379], ["N", 0.1667, 0.6667, 0.3652], ["N", 0.3333, 1.0, 0.3652], ["N", 0.1667, 0.1667, 0.3652], ["N", 0.3333, 0.5, 0.3652], ["N", 0.5, 0.8333, 0.3652], ["N", 0.5, 0.3333, 0.3652], ["N", 0.6667, 0.6667, 0.3652], ["N", 0.8333, 1.0, 0.3652], ["N", 0.6667, 0.1667, 0.3652], ["N", 0.8333, 0.5, 0.3652], ["N", 0.0, 0.8333, 0.3652], ["N", 1.0, 0.3333, 0.3652], ["H", 0.3333, 1.0, 0.3434], ["H", 0.1667, 0.1667, 0.3434], ["H", 0.3333, 0.5, 0.3434], ["H", 0.5, 0.8333, 0.3434], ["H", 0.6667, 0.6667, 0.3434], ["H", 0.6667, 0.1667, 0.3434], ["H", 0.8333, 0.5, 0.3434], ["H", 0.0, 0.8333, 0.3434], ["H", 1.0, 0.3333, 0.3434], ["Ga", 0.0038, 0.5033, 0.9997], ["Ga", 0.1656, 0.8365, 0.0003], ["Ga", 0.9945, 0.997, 0.9996], ["Ga", 0.1689, 0.3353, 0.9995], ["Ga", 0.3351, 0.6693, 0.0019], ["Ga", 0.3378, 0.1681, 0.001], ["Ga", 0.501, 0.4962, 0.9979], ["Ga", 0.6638, 0.8341, 0.9994], ["Ga", 0.4979, 0.9988, 0.0011], ["Ga", 0.6679, 0.3329, 0.0009], ["Ga", 0.8341, 0.6654, 0.0009], ["Ga", 0.8335, 0.1652, 0.9997], ["N", 0.1681, 0.671, 0.014], ["N", 0.3324, 0.9997, 0.0147], ["N", 0.1659, 0.1659, 0.012], ["N", 0.3364, 0.5006, 0.0134], ["N", 0.5005, 0.8344, 0.0148], ["N", 0.5021, 0.3341, 0.0149], ["N", 0.6658, 0.6667, 0.0122], ["N", 0.8309, 0.9986, 0.0142], ["N", 0.6671, 0.1647, 0.0134], ["N", 0.8365, 0.4995, 0.0138], ["N", 0.9992, 0.8344, 0.0144], ["N", 0.0007, 0.3336, 0.0129], ["Ga", 0.1667, 0.6676, 0.0558], ["Ga", 0.3331, 0.9997, 0.056], ["Ga", 0.1663, 0.1664, 0.055], ["Ga", 0.3344, 0.4998, 0.0553], ["Ga", 0.5005, 0.8337, 0.0561], ["Ga", 0.5004, 0.3339, 0.0559], ["Ga", 0.666, 0.6666, 0.0548], ["Ga", 0.8328, 0.9995, 0.0556], ["Ga", 0.6668, 0.1663, 0.0555], ["Ga", 0.834, 0.4999, 0.0556], ["Ga", 0.0001, 0.8338, 0.0558], ["Ga", 0.0, 0.3334, 0.0552], ["N", 0.0, 0.5, 0.0694], ["N", 0.1667, 0.8333, 0.0694], ["N", 0.0, 0.0, 0.0694], ["N", 0.1667, 0.3333, 0.0694], ["N", 0.3333, 0.6667, 0.0694], ["N", 0.3333, 0.1667, 0.0694], ["N", 0.5, 0.5, 0.0694], ["N", 0.6667, 0.8333, 0.0694], ["N", 0.5, 0.0, 0.0694], ["N", 0.6667, 0.3333, 0.0694], ["N", 0.8333, 0.6667, 0.0694], ["N", 0.8333, 0.1667, 0.0694], ["Ga", 0.0, 0.5, 0.1114], ["Ga", 0.1667, 0.8333, 0.1114], ["Ga", 0.0, 0.0, 0.1114], ["Ga", 0.1667, 0.3333, 0.1114], ["Ga", 0.3333, 0.6667, 0.1114], ["Ga", 0.3333, 0.1667, 0.1114], ["Ga", 0.5, 0.5, 0.1114], ["Ga", 0.6667, 0.8333, 0.1114], ["Ga", 0.5, 0.0, 0.1114], ["Ga", 0.6667, 0.3333, 0.1114], ["Ga", 0.8333, 0.6667, 0.1114], ["Ga", 0.8333, 0.1667, 0.1114], ["N", 0.1667, 0.6667, 0.1251], ["N", 0.3333, 1.0, 0.1251], ["N", 0.1667, 0.1667, 0.1251], ["N", 0.3333, 0.5, 0.1251], ["N", 0.5, 0.8333, 0.1251], ["N", 0.5, 0.3333, 0.1251], ["N", 0.6667, 0.6667, 0.1251], ["N", 0.8333, 1.0, 0.1251], ["N", 0.6667, 0.1667, 0.1251], ["N", 0.8333, 0.5, 0.1251], ["N", 0.0, 0.8333, 0.1251], ["N", 1.0, 0.3333, 0.1251], ["Ga", 0.1667, 0.6667, 0.1671], ["Ga", 0.3333, 1.0, 0.1671], ["Ga", 0.1667, 0.1667, 0.1671], ["Ga", 0.3333, 0.5, 0.1671], ["Ga", 0.5, 0.8333, 0.1671], ["Ga", 0.5, 0.3333, 0.1671], ["Ga", 0.6667, 0.6667, 0.1671], ["Ga", 0.8333, 1.0, 0.1671], ["Ga", 0.6667, 0.1667, 0.1671], ["Ga", 0.8333, 0.5, 0.1671], ["Ga", 0.0, 0.8333, 0.1671], ["Ga", 1.0, 0.3333, 0.1671], ["N", 0.0, 0.5, 0.1808], ["N", 0.1667, 0.8333, 0.1808], ["N", 0.0, 0.0, 0.1808], ["N", 0.1667, 0.3333, 0.1808], ["N", 0.3333, 0.6667, 0.1808], ["N", 0.3333, 0.1667, 0.1808], ["N", 0.5, 0.5, 0.1808], ["N", 0.6667, 0.8333, 0.1808], ["N", 0.5, 0.0, 0.1808], ["N", 0.6667, 0.3333, 0.1808], ["N", 0.8333, 0.6667, 0.1808], ["N", 0.8333, 0.1667, 0.1808], ["Ga", 0.0, 0.5, 0.2228], ["Ga", 0.1667, 0.8333, 0.2228], ["Ga", 0.0, 0.0, 0.2228], ["Ga", 0.1667, 0.3333, 0.2228], ["Ga", 0.3333, 0.6667, 0.2228], ["Ga", 0.3333, 0.1667, 0.2228], ["Ga", 0.5, 0.5, 0.2228], ["Ga", 0.6667, 0.8333, 0.2228], ["Ga", 0.5, 0.0, 0.2228], ["Ga", 0.6667, 0.3333, 0.2228], ["Ga", 0.8333, 0.6667, 0.2228], ["Ga", 0.8333, 0.1667, 0.2228], ["N", 0.1667, 0.6667, 0.2365], ["N", 0.3333, 1.0, 0.2365], ["N", 0.1667, 0.1667, 0.2365], ["N", 0.3333, 0.5, 0.2365], ["N", 0.5, 0.8333, 0.2365], ["N", 0.5, 0.3333, 0.2365], ["N", 0.6667, 0.6667, 0.2365], ["N", 0.8333, 1.0, 0.2365], ["N", 0.6667, 0.1667, 0.2365], ["N", 0.8333, 0.5, 0.2365], ["N", 0.0, 0.8333, 0.2365], ["N", 1.0, 0.3333, 0.2365], ["H", 0.3333, 1.0, 0.2584], ["H", 0.1667, 0.1667, 0.2584], ["H", 0.3333, 0.5, 0.2584], ["H", 0.5, 0.8333, 0.2584], ["H", 0.6667, 0.6667, 0.2584], ["H", 0.6667, 0.1667, 0.2584], ["H", 0.8333, 0.5, 0.2584], ["H", 0.0, 0.8333, 0.2584], ["H", 1.0, 0.3333, 0.2584], ["O", 0.3498, 0.6309, 0.9113], ["O", 0.8266, 0.3411, 0.6821], ["O", 0.7826, 0.9637, 0.7897], ["Ti", 0.8153, 0.3616, 0.7602], ["Nb", 0.4349, 0.6367, 0.875], ["Ti", 0.6576, 0.5722, 0.8243], ["O", 0.4808, 0.5014, 0.8535], ["O", 0.3383, 0.3092, 0.7562], ["Ti", 0.2432, 0.2087, 0.7249], ["O", 0.3185, 0.0968, 0.7262], ["O", 0.9614, 0.8543, 0.7616], ["O", 0.438, 0.2549, 0.8594], ["Nb", 0.9787, 0.715, 0.781], ["Nb", 0.5049, 0.1304, 0.7245], ["O", 0.2111, 0.8883, 0.8619], ["O", 0.4742, 0.8612, 0.8015], ["O", 0.5041, 0.4819, 0.6424], ["Ti", 0.9531, 0.1868, 0.7172], ["O", 0.0486, 0.1528, 0.7508], ["O", 0.6692, 0.3286, 0.9619], ["O", 0.8651, 0.6682, 0.9621], ["O", 0.1899, 0.1116, 0.8535], ["O", 0.5258, 0.0076, 0.6425], ["O", 0.1425, 0.7981, 0.6385], ["Ti", 0.618, 0.0108, 0.8721], ["O", 0.0232, 0.6765, 0.6843], ["O", 0.4601, 0.162, 0.9139], ["Nb", 0.9752, 0.8067, 0.9371], ["Nb", 0.6723, 0.2046, 0.6662], ["Nb", 0.7577, 0.9081, 0.6815], ["O", 0.3478, 0.7065, 0.642], ["O", 0.6946, 0.8724, 0.6429], ["O", 0.8743, 0.262, 0.7409], ["O", 0.4626, 0.9689, 0.9618], ["O", 0.0564, 0.5276, 0.9613], ["O", 0.994, 0.7199, 0.9056], ["Ti", 0.5995, 0.2748, 0.8801], ["Ti", 0.3661, 0.9217, 0.7859], ["Ti", 0.1531, 0.1116, 0.6646], ["O", 0.7955, 0.62, 0.7972], ["O", 0.0544, 0.5009, 0.6421], ["O", 0.9497, 0.9648, 0.9607], ["Ti", 0.7804, 0.8031, 0.8767], ["O", 0.6043, 0.6854, 0.8918], ["Nb", 0.023, 0.7534, 0.8607], ["O", 0.3284, 0.2936, 0.6897], ["O", 0.6741, 0.0706, 0.832], ["O", 0.8128, 0.9787, 0.7268], ["O", 0.9465, 0.098, 0.906], ["O", 0.8381, 0.1404, 0.9605], ["O", 0.0627, 0.3524, 0.6964], ["O", 0.1613, 0.0076, 0.9173], ["O", 0.8564, 0.6831, 0.6397], ["Ti", 0.9837, 0.7994, 0.6647], ["O", 0.0251, 0.765, 0.8205], ["O", 0.1571, 0.8681, 0.9608], ["O", 0.6112, 0.3005, 0.6389], ["Ti", 0.4738, 0.832, 0.9383], ["O", 0.6191, 0.709, 0.8169], ["O", 0.3603, 0.0792, 0.8058], ["O", 0.3092, 0.8032, 0.6875], ["O", 0.8522, 0.8148, 0.6883], ["O", 0.8307, 0.8335, 0.9178], ["O", 0.5066, 0.4615, 0.9596], ["O", 0.0702, 0.4261, 0.9074], ["Ti", 0.8984, 0.9811, 0.7597], ["O", 0.4782, 0.0546, 0.8648], ["Ti", 0.3123, 0.329, 0.8548], ["Ti", 0.4618, 0.8489, 0.6678], ["O", 0.3733, 0.167, 0.9624], ["O", 0.6365, 0.4084, 0.9059], ["O", 0.1868, 0.366, 0.9598], ["O", 0.5713, 0.8101, 0.6927], ["Ti", 0.1602, 0.6829, 0.6634], ["Ti", 0.7844, 0.2632, 0.8345], ["O", 0.5463, 0.2586, 0.6893], ["O", 0.358, 0.8759, 0.9162], ["O", 0.0423, 0.5899, 0.8612], ["O", 0.3437, 0.6775, 0.962], ["Ti", 0.5421, 0.3384, 0.9412], ["O", 0.2699, 0.2984, 0.8153], ["O", 0.8162, 0.2229, 0.6362], ["O", 0.6381, 0.9474, 0.9121], ["O", 0.7949, 0.6656, 0.8554], ["O", 0.2502, 0.4846, 0.858], ["O", 0.8081, 0.3118, 0.7965], ["O", 0.9356, 0.5524, 0.7593], ["O", 0.005, 0.9827, 0.6409], ["Ti", 0.0763, 0.4505, 0.8687], ["O", 0.8498, 0.1134, 0.6808], ["O", 0.4582, 0.9907, 0.7524], ["O", 0.6404, 0.852, 0.9601], ["O", 0.9802, 0.9057, 0.8718], ["O", 0.4728, 0.802, 0.8591], ["Nb", 0.1836, 0.5063, 0.9398], ["O", 0.2272, 0.2802, 0.8911], ["Ti", 0.4633, 0.3271, 0.6614], ["Ti", 0.3312, 0.0652, 0.8469], ["Nb", 0.3286, 0.0106, 0.9349], ["O", 0.322, 0.186, 0.6395], ["O", 0.5443, 0.407, 0.8029], ["Ti", 0.1023, 0.0923, 0.8904], ["O", 0.6292, 0.2819, 0.7466], ["O", 0.7363, 0.9191, 0.8568], ["O", 0.1039, 0.2733, 0.6414], ["O", 0.7214, 0.1934, 0.8824], ["O", 0.5796, 0.0565, 0.6966], ["O", 0.9569, 0.3057, 0.8473], ["O", 0.7071, 0.3653, 0.8473], ["Nb", 0.8167, 0.0019, 0.9355], ["Ti", 0.9873, 0.3241, 0.6613], ["O", 0.0801, 0.1266, 0.7006], ["Ti", 0.3804, 0.2731, 0.7921], ["Ti", 0.6449, 0.8884, 0.8165], ["O", 0.159, 0.9696, 0.6777], ["O", 0.1879, 0.7959, 0.7785]]}, "definitions": "The barrier for holes is the channel's valence edge less the insulator's, and that for electrons is the insulator's conduction edge less the channel's. By our own rule, the glass's valence edge passes over one filled level for every 20 anions, which in oxides usually puts it 0.2 to 0.7 eV under the highest, and with nitrogen can put it further. Its conduction edge passes over up to as many empty levels that are spread over fewer than ten atoms.", "run_times": ["r²SCAN and HSE06 on the channel's crystal (4 atoms): 11 s on 16 vCPUs (Intel Xeon).", "melt, quench and vibrations of the glass with PET-MAD, 6 runs (104 atoms): 1,478 to 1,916 s each on 4 vCPUs (AMD EPYC).", "r²SCAN relaxation of the glass in the DFT code, 6 runs (104 atoms): 357 to 1,342 s each on 16 vCPUs (AMD EPYC, Intel Xeon).", "levels of the glass in the DFT code, once with HSE06 and twice with dielectric-dependent PBE0, 6 runs (104 atoms): 288 to 648 s each on 16 vCPUs (AMD EPYC).", "melt and quench of the insulator on the channel with PET-MAD, 10 runs (284 atoms): 858 to 3,397 s each on 16 vCPUs (AMD EPYC, Intel Xeon).", "r²SCAN relaxation of the stack in the DFT code, 10 runs (374 atoms): 404 to 1,042 s each on 16 vCPUs (AMD EPYC, Intel Xeon)."]}